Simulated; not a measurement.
{"formula": "LuNi2Sn", "space_group": "Fm-3m", "property": "relaxed structure and formation energy", "method": {"name": "r²SCAN", "program": "dft", "known_error": "On alloys and other crystals with few anions or none in our tests, it missed measured formation enthalpies by 0.05 eV per atom and volumes by 1.5% on average. Its competing phases and elements may have used one too. Put on one zero, their energies agreed within 0.13 meV per atom in nine of ten, but about one magnetic run in fifty ended in another state."}, "notes": ["A learned potential took the relaxation's first steps, and DFT finished it. No distortion of lower symmetry was looked for, except any that an order of spins or orbitals brings, so the crystal may be unstable against one.", "The values with spin–orbit coupling rest on a further run, with no atom moved. All the others leave it out.", "The hull is built from a list of measured and predicted phases of these elements, in the same method. Most of those were relaxed by a learned potential and then loosely by DFT, which in a few left the potential's cell as it was.", "In our tests the cohesive energies of 22 transition metals missed by 0.4 eV per atom on average, and a compound carries its elements' errors in proportion.", "The states at the Fermi level are averaged over about 0.1 eV.", "A real form can lie above another if it is made at high pressure or temperature. DFT can also misrank two forms, as r²SCAN puts rutile above anatase, and hcp Co above bcc.", "r²SCAN puts grey tin, the reference for Sn, about 0.1 eV per atom too far below white tin, the metal (against the real difference in Mehl et al., arXiv:2010.07168). So a metal's formation energy can be about 0.1 eV too high for each Sn atom, as our fit to measured intermetallics also finds, with a wide scatter. That changes its energy above the hull only where elemental Sn is a competing phase."], "values": {"formation_energy_eV_per_atom": -0.48, "energy_above_hull_meV_per_atom": 40, "cohesive_energy_eV_per_atom": 4.7, "band_gap_eV": 0.0, "states_at_fermi_level_per_eV_per_atom": 0.59, "unenhanced_sommerfeld_coefficient_mJ_per_K2_per_mol_of_atoms": 1.39, "density_g_per_cm3": 10.7, "volume_Å3_per_atom": 15.94, "magnetic_order": "none", "formation_energy_with_spin_orbit_eV_per_atom": -0.482, "band_gap_with_spin_orbit_eV": 0.0, "states_at_fermi_level_with_spin_orbit_per_eV_per_atom": 0.59, "dimensions_of_bonding": 3, "is_polar": false, "nearest_neighbours_Å": {"Lu–Ni": 2.75, "Ni–Sn": 2.75}, "neighbours": {"Lu": "8 Ni at 2.75 Å and 6 Sn at 3.17 Å", "Ni": "4 Sn at 2.75 Å, 4 Lu at 2.75 Å and 6 Ni at 3.17 Å", "Sn": "8 Ni at 2.75 Å and 6 Lu at 3.17 Å"}, "lowest_mixture_of_other_formulas": [{"formula": "LuNiSn", "space_group": "Pnma", "share_of_atoms": 0.562, "formation_energy_eV_per_atom": -0.661, "structure_is_from": "the Materials Project"}, {"formula": "LuNi5Sn", "space_group": "Pnma", "share_of_atoms": 0.438, "formation_energy_eV_per_atom": -0.331, "structure_is_from": "the Materials Project"}], "energy_above_that_mixture_meV_per_atom": 37}, "measured": ["Measured at an unlisted temperature: a = 6.345 Å (Izvestiya Akademii Nauk SSSR, Metally, page 200, 1988; COD 1522915). The relaxed volume is 0.1% smaller.", "Measured: volume 15.97 Å³/atom (diffraction)."], "structure": {"cell": {"a": 6.342}, "sites": [["Lu", "4a", 0, 0, 0], ["Ni", "8c", 0.25, 0.25, 0.25], ["Sn", "4b", 0.5, 0.5, 0.5]], "relaxed_in": "r²SCAN", "before_relaxation": {"source": "a measured one from the Crystallography Open Database", "space_group": "Fm-3m", "cell": {"a": 6.345}, "sites": [["Lu", "4a", 0, 0, 0], ["Ni", "8c", 0.25, 0.25, 0.25], ["Sn", "4b", 0.5, 0.5, 0.5]]}}, "notes_on_the_results": {"notes": ["The formation energy is relative to hcp Lu (ferromagnetic in r²SCAN, unlike the real metal; the moments lower it by about 25 meV per atom), ferromagnetic fcc Ni and grey Sn.", "The crystal lies 40 meV per atom above another structure of this formula, one from OQMD in space group P6_3/mmc. That structure has a formation energy of −0.520 eV per atom and 16.8 Å³ per atom, and is listed with 8 atoms in its primitive cell. On its own mesh of k-points, that structure's gap is zero in r²SCAN.", "The relaxed crystal is itself among the listed phases, one from the Materials Project, and the Materials Project or the COD lists a sample in its space group.", "No lower state came from starting with parallel or opposed spins."]}, "run_times": {"relaxation_and_ground_state": ["r²SCAN single point, 10 runs: from 5 s (4 atoms, 8×8×8 k-mesh, light settings) to 16 s (8 atoms, 256 k-points, spin-polarised, light settings) on 4 vCPUs (AMD EPYC), summing to 1.7 min.", "r²SCAN relaxation, 2 runs (4 atoms, 5 steps): 6 s (9×9×9 k-mesh) and 16 s (15×15×15 k-mesh) on 4 vCPUs (AMD EPYC).", "r²SCAN single point with band energies (4 atoms, 9×9×9 k-mesh, bands at 132 k-points): 9 s on 4 vCPUs (AMD EPYC).", "r²SCAN single point with density of states (4 atoms, 13×13×13 k-mesh): 10 s on 4 vCPUs (AMD EPYC).", "r²SCAN+SOC single point with density of states (4 atoms, 13×13×13 k-mesh): 9 s on 16 vCPUs (AMD EPYC).", "Together these used 12 vCPU-minutes."]}}